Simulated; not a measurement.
{"title": "Selective deposition: MoCl₅ [molybdenum pentachloride] on a layer of the inhibitor CF₃COOH [trifluoroacetic acid] on amorphous Si₃N₄ with 4.3 NH₂ and 4.3 NH per nm²", "layer": {"each_molecule_binds_by": "CF₃COOH + NH₂* → C₂O₂F₃* + NH₃", "molecules_in_the_full_cell": 4, "molecules_per_nm2": 3.4, "note": "The layer is taken as given here, whether or not it would form and last at a process's temperature."}, "notation": "A star marks what is bound to the surface, and an inhibitor's group is written as its formula in square brackets.", "series": [{"series": "Selective deposition: MoCl₅ [molybdenum pentachloride] on a layer of CF₃COOH [trifluoroacetic acid] on each surface", "what_changes": "the surface"}, {"series": "Selective deposition: each precursor on a layer of CF₃COOH [trifluoroacetic acid] on amorphous Si₃N₄ with 4.3 NH₂ and 4.3 NH per nm²", "what_changes": "the precursor"}, {"series": "Selective deposition: MoCl₅ [molybdenum pentachloride] on a layer of each inhibitor on amorphous Si₃N₄ with 4.3 NH₂ and 4.3 NH per nm²", "what_changes": "the inhibitor"}], "method": {"slab": "The slab was cut from a glass that learned NEP potentials quenched from the melt, and that r²SCAN+rVV10 relaxed to zero stress. Its lower part is held, and the cut bonds there are capped with H. The learned PET-MAD-S 1.6 annealed both the glass and the slab's top, and r²SCAN+rVV10 then chose among several forms. Learned potentials proposed the layer's packing. For this record DFT relaxed all but the 39 held atoms of the slab's 121 (Si₃₁C₈H₂₀N₄₂O₈F₁₂), in a periodic cell of 10.73 by 10.87 Å at 87° (1.16 nm²) that is 27.5 Å high. Those atoms and that height are the full layer's.", "dft": "Plane-wave PAW DFT, with a cutoff of 570 eV (around which the plane waves fade out), the Γ point alone, Gaussian smearing of 0.01 eV and a dipole correction. Each gas is one molecule in a box, at the same cutoff. Structures were converged on r²SCAN+rVV10's own forces, to 0.05 eV/Å, or at worst 0.1, unless a doubt says otherwise, by our optimiser, in which a learned potential only chooses the next point. Each energy is then a single point with a search for lower electronic states, magnetic ones included. The values in HSE06-D3(BJ), optB88-vdW and rev-vdW-DF2 are such single points on r²SCAN+rVV10's structures, and not those methods' own minima or saddles.", "search": "The structures were proposed by the potential PET-MAD (PET-MAD-S 1.6, learned from r²SCAN without spin), with D3(BJ) added. For binding, the whole precursor was dropped on the layer from up to 32 starts, and the lowest were briefly annealed with the layer. A reaction's own start counts as bound too, unless the potential's way in to it has a hump that would hinder it. A lower start behind such a hump is noted, or listed as a reaction if it binds by over 1.8 eV. Each search's energies count from the lowest, in DFT, of a few forms of the layer alone, among them any lower one that it had itself made. These reactions were searched, unless a note says otherwise: the sort that is fastest on the clean face and up to two others, at the roomiest places that the layer leaves, and the likeliest of a few sorts of attack on the inhibitor. For each, the precursor was lowered into the layer from up to 32 starts, held with its bonds half made, and annealed. The lowest structures were climbed to saddles, or scanned along those bonds. Where the top was low, the precursor was also drawn back out by stages, to look for a higher point on its way in. DFT then converged the best path's top and its products, but didn't follow the path between them. A saddle has a negative curvature in DFT along the reacting bonds, and may have soft unstable motions besides. Where none was reached, the top is a structure that springs held, without the springs' energy, which can lie above or below the true saddle. Where the way in has a top too, the values are for the one whose free energy at 500 K is estimated to be higher, and each rate takes whichever is higher by its own method and temperature. A second learned potential also annealed some of the best structures, and its structure is used where DFT found that clearly lower. A lower pose or path, or another reaction altogether, may exist.", "states": "All of these are r²SCAN+rVV10's, unless a key names another method. An atom's number is its place in the cell, and a bonded neighbour is any atom within about 1.3 times the sum of the covalent radii, which at a saddle can be a mere contact. Energies count from the surface before the step, with any arriving gas far away. Atoms' moments are Hirshfeld's. A slab's gap and edges are those of the whole thin slab at its k-points, surface states and underside included, so they aren't the material's own. The dipole is the whole cell's, and is positive where its positive end is on top. The room above a site is the mean distance to the inhibitors' nearest heavy atom from points 1.5, 3 and 4.5 Å above it, each counted up to 6 Å. Positions are those of the precursor and the atoms that hold it, with the vacuum along +z.", "rates": "Rates are by transition-state theory, from each named method's energies on r²SCAN+rVV10's structures, with a value for each temperature. The spread is the range of the methods' logarithms. rev-vdW-DF2 and optB88-vdW are close kin, so their agreement shows little. Gases are ideal, with their translation, rigid rotation, symmetry number and spin. Calculated vibrations are r²SCAN+rVV10's harmonic ones, of the whole molecule and of the surface's light atoms that it engages. A small imaginary one counts as real, and any under 50 cm⁻¹ is raised to that. Vibrations from the clean face are r²SCAN+rVV10's harmonic ones for the same sort of state without the inhibitor, so they leave out any entropy that crowding takes. Estimated vibrations come from a rule of ours, which turns a gas's rigid motions into soft vibrations and is fitted to calculated ones, so their prefactors are only typical ones. On 919 calculated states, most of them outside that fit, it misses the free energy's thermal part by 12% on average (about 13-fold in a rate at 280 °C), and by far more with bulky ligands, so it's shifted to match a like calculated state where there is one. Every site is taken to cover 0.2 nm², to match the calculated one, to ignore its neighbours and to trap each molecule that strikes it while it's empty. Desorption follows from that by detailed balance. “At once” marks a constant over kT/h, about 10¹³ s⁻¹, where this theory fails and no spread is given. A reaction's rate is how fast an unreacted site is converted for good, if that were its only reaction. A product can fall back until its by-product leaves, or until a further step uses it up, which is assumed to take a second. Only the time that a site spends unreacted is counted, so a rate can exceed that step's. The rate includes the wait for a molecule, so it can't exceed the collisions, and methods that all reach that limit may still differ on the barrier. Tunnelling, other conformers and a weakly bound molecule's free gliding are left out, so the spread isn't the whole error. These are single steps on an ideal face, and not rates of growth."}, "known_errors": ["This method's transition states missed our check against measurements: r²SCAN+rVV10 put 18 of 19, mostly of small molecules on silicon and metals, lower against the gas than experiments do, and was off by 0.38 eV on average (76% of their mean size, or 3.7 decades in a rate at 250 °C), and rev-vdW-DF2 by 0.30 eV (59%). A second check judged r²SCAN+rVV10's mean errors by pass marks that we fixed beforehand. Its measurements are mostly of small molecules, and its desorptions mostly of weakly bound ones, near 200 K. The 55 free-energy barriers to desorption from metals were 22% off, mostly too high, which passes, but is no better than guessing one value for all (rev-vdW-DF2 was 30% off, mostly too low, and misses). Without Au and Ag r²SCAN+rVV10's error is 32%, which would miss. The 31 on bare oxides and graphite were 18% off, which passes (rev-vdW-DF2 was 29% off, and misses). The 20 prefactors of desorption were 1.5 decades off, mostly too high, which only just passes, but is no better than guessing one value for all. The 16 free-energy barriers to a first reaction on metals were 26% off, mostly too low, which misses (rev-vdW-DF2 was 26% off, mostly too low, and misses). The 14 free-energy barriers to a layer's decomposition on metals were 51% off, mostly too high, which misses, and is no better than guessing one value for all (rev-vdW-DF2 was 50% off, and misses). The worst was four times too high, in a perfect layer that left its fragments no free site, and 3 more layers gave no value. The 10 chances that a precursor reacts at a collision were 4.2 decades off, too high in 8, which misses, and is no better than guessing one value for all (rev-vdW-DF2 was 4.0 decades off, too high in 8, and misses). About half of those references are our estimates from the dose that saturates a face, whereas the calculation is for its best site. The 12 chances that H₂ or CH₄ reacts at a collision with a metal were 1.6 decades off, too high in 12, which passes (rev-vdW-DF2 was 1.0 decades off, too high in 10, and passes). The 43 full layers' densities were 27% off, which misses. On metals the outcome was right for 42 of 43 molecules that react on heating, and 18 of 27 that leave whole, which misses. Another 5 of its slowest cases hadn't ended. No rate was checked for a precursor of Mo, Ru or Hf, on a native oxide, or for any precursor on a layer.", "The layer is one packing in a small periodic cell, on an ideal slab, and a missing molecule repeats in every cell. A real layer has a range of gaps, and boundaries and dirt, and can spread aside to make room. A co-reactant can also change it, as by hydrolysing a silane's remaining ligands. So these numbers don't say whether a real film grows. No barrier in a layer has been checked against a measurement.", "Forty cases on layers were searched again, from another seed and with twice the effort. In r²SCAN+rVV10, 76 bound states moved by 0.06 eV on average (5% of the binding), and three were lower by 0.2 to 0.9 eV. 126 reactions' tops moved by 0.15 eV (13% of their mean distance from the gas's level): 12 were lower by 0.2 to 1.3 eV, and 14 higher by 0.2 to 1.0. So the fastest rate at 250 °C moved over a hundredfold on 17 of 75 faces. Both searches share their potentials and their rules for sites, and can miss the same path.", "Outside the rates, energies are electronic ones, extrapolated to no smearing, with no zero-point, thermal or entropy terms and no spin–orbit coupling. They hold for this slab and coverage, and the slab's size wasn't varied for this case.", "These are calculated steps on ideal slabs, and no forecast of whether or where a film grows, even where the methods agree. A rule that we built on such steps called 22 of 50 published cases of selective deposition rightly (44%), where always saying “no selectivity” gets 25.", "The Si₃N₄ slab isn't in its lowest form. The values here count from the slab as it was prepared, unless they say otherwise."], "doubts": ["This is one patch of 1.2 nm² of one glass, whose sites differ from each other and from other patches'. Its top has tetrahedra that share an edge, which may be unusually reactive."], "on_the_full_layer": {"the_layer_alone": {"room_above_the_roomiest_site_Å": 2.9, "gap_eV": {"r²SCAN+rVV10": 3.69, "HSE06-D3(BJ)": 4.8}, "band_edges_from_the_vacuum_eV": {"r²SCAN+rVV10": {"highest_filled": -6.63, "lowest_empty": -2.94}, "HSE06-D3(BJ)": {"highest_filled": -7.3, "lowest_empty": -2.5}}, "dipole_e_Å": -0.87}, "binding": {"value": {"quantity": "adsorption energy of the whole precursor, which is negative where it binds", "eV": {"r²SCAN+rVV10": -0.7, "HSE06-D3(BJ)": -0.64, "optB88-vdW": -0.82, "rev-vdW-DF2": -0.5}, "agreement": "The slab's 4 methods with dispersion agree on the sign, and span 0.32 eV, or 46% of r²SCAN+rVV10's value."}, "held_by": "no bond or hydrogen bond, going by distances", "shortest_distances_Å": {"its Cl to the face's H": 2.67}, "height_of_its_Mo_above_the_undisturbed_layer's_highest_heavy_atom_Å": -0.2, "bader_charge_of_the_bound_molecule_e": 0.04}, "reactions": [{"sort": "exchange of its Cl with the face's N–H", "equation": "N–H* + MoCl₅ → N–MoCl₄* + HCl"}, {"sort": "an attack at the O that anchors the inhibitor, with a ligand going to the face's Si", "equation": "[C₂F₃O₂]* + MoCl₅ → Cl* + [C₂F₃O₂]MoCl₄", "outcome": "DFT converged a saddle, which in the learned potential leads from the whole precursor to the products. On the way in between the inhibitors, the potential found no hump that lay above both its own top of the reaction and a level 1.1 eV under the gas.", "values": [{"quantity": "energy of the saddle, from the layer and the gas apart", "eV": {"r²SCAN+rVV10": 1.37, "HSE06-D3(BJ)": 1.59, "optB88-vdW": 1.14, "rev-vdW-DF2": 1.49}, "agreement": "The slab's 4 methods with dispersion agree on the sign, and span 0.45 eV, or 33% of r²SCAN+rVV10's value."}, {"quantity": "barrier, from the bound precursor to the saddle", "eV": {"r²SCAN+rVV10": 2.07, "HSE06-D3(BJ)": 2.23, "optB88-vdW": 1.96, "rev-vdW-DF2": 1.99}, "agreement": "The slab's 4 methods with dispersion span 0.27 eV, or 13% of r²SCAN+rVV10's value."}, {"quantity": "reaction energy with all the products on the surface, from the layer and the gas apart", "eV": {"r²SCAN+rVV10": -0.22, "HSE06-D3(BJ)": -0.24, "optB88-vdW": -0.41, "rev-vdW-DF2": -0.09}, "agreement": "The slab's 4 methods with dispersion agree on the sign, and span 0.32 eV, or 145% of r²SCAN+rVV10's value."}, {"quantity": "reaction energy with its last product in the gas, from the layer and the gas apart", "eV": {"r²SCAN+rVV10": 0.25, "HSE06-D3(BJ)": 0.32, "optB88-vdW": 0.3, "rev-vdW-DF2": 0.22}, "agreement": "The slab's 4 methods with dispersion agree on the sign, and span 0.10 eV, or 40% of r²SCAN+rVV10's value."}], "notes": ["HSE06-D3(BJ)'s values are less sure, since the program warned of the molecule that leaves (dispersion reference change)."], "states": [{"state": "the reaction's top", "energy_eV": 1.37, "lengths_Å": {"Mo122–O115": 2.28, "Cl123–Si71": 2.45, "Mo122–Cl123": 2.37, "O115–Si71": 2.18}, "height_of_its_Mo_above_the_undisturbed_layer's_highest_heavy_atom_Å": -0.9, "bonded_neighbours_Å": {"Si71": "N70 1.75, N66 1.75, N58 1.82, O115 2.18, Cl123 2.45", "O115": "C116 1.32, Si71 2.18, Mo122 2.28", "Mo122": "Cl125 2.23, Cl127 2.24, Cl126 2.31, Cl124 2.31, Cl123 2.37, O115 2.28", "Cl123": "Mo122 2.37, Si71 2.45"}, "bader_charges_e": {"Si71": 3.06, "O115": -1.28, "Mo122": 2.13, "Cl123": -0.53}, "moments_muB": {"cell": 1.0, "Mo122": 0.81}, "gap_eV": {"r²SCAN+rVV10": 0.48, "HSE06-D3(BJ)": 1.32}, "dipole_e_Å": -0.83}, {"state": "the products on the surface", "energy_eV": -0.22, "lengths_Å": {"Mo122–O115": 1.9, "Cl123–Si71": 2.06, "Mo122–Cl123": 4.87, "O115–Si71": 4.76}, "height_of_its_Mo_above_the_undisturbed_layer's_highest_heavy_atom_Å": -0.5, "bonded_neighbours_Å": {"Si71": "N66 1.74, N70 1.76, N58 1.79, Cl123 2.06", "O115": "C116 1.34, Mo122 1.90", "Mo122": "O115 1.90, Cl127 2.21, Cl125 2.23, Cl126 2.30, Cl124 2.31", "Cl123": "Si71 2.06"}, "bader_charges_e": {"Si71": 3.13, "O115": -1.09, "Mo122": 2.19, "Cl123": -0.78}, "moments_muB": {"cell": 1.0, "Mo122": 0.78}, "gap_eV": {"r²SCAN+rVV10": 0.17, "HSE06-D3(BJ)": 1.07}, "dipole_e_Å": -0.76}, {"state": "the surface without what leaves", "energy_eV": 0.25, "lengths_Å": {"Cl123–Si71": 2.05}, "bonded_neighbours_Å": {"Si71": "N66 1.74, N70 1.77, N58 1.80, Cl123 2.05", "Cl123": "Si71 2.05"}, "bader_charges_e": {"Si71": 3.13, "Cl123": -0.78}, "gap_eV": {"r²SCAN+rVV10": 3.62, "HSE06-D3(BJ)": 4.74}, "dipole_e_Å": -0.73}]}], "not_searched": ["The clean face's reaction MoCl₅ → MoCl₅*, with new covalent bonds wasn't searched here."], "rates": {"celsius": [250, 400, 550], "gas_pressure_Pa": 10, "log10_collisions_with_a_site_per_second": [4.1, 4.1, 4.0], "the_whole_molecule": {"vibrations": "estimated", "entropy_of_adsorption_J_per_mol_K_at_400_C_and_1_bar": -166, "desorption": {"log10_prefactor_per_second_at_400_C": 16.5, "arrhenius_activation_energy_eV_at_400_C": {"r²SCAN+rVV10": 0.56, "optB88-vdW": 0.68, "HSE06-D3(BJ)": 0.5}, "log10_rate_constant_per_second": {"r²SCAN+rVV10": [11.2, 12.4, 13.1], "rev-vdW-DF2": ["at once", "at once", "at once"], "optB88-vdW": [10.0, 11.5, 12.4], "HSE06-D3(BJ)": [11.7, 12.8, "at once"]}}, "log10_share_of_sites_taken_if_it_did_not_react": {"r²SCAN+rVV10": [-7.0, -8.3, -9.1], "rev-vdW-DF2": [-8.9, -9.8, -10.3], "optB88-vdW": [-5.8, -7.4, -8.3], "HSE06-D3(BJ)": [-7.6, -8.7, -9.4], "spread": [3.1, 2.4, 2.0]}}, "reactions": [{"equation": "N–H* + MoCl₅ → N–MoCl₄* + HCl"}, {"equation": "[C₂F₃O₂]* + MoCl₅ → Cl* + [C₂F₃O₂]MoCl₄, where the inhibitor's group is in square brackets", "vibrations": "estimated", "over_its_transition_state_from_the_bound_molecule": {"log10_prefactor_per_second_at_400_C": 10.7, "log10_rate_constant_per_second": {"r²SCAN+rVV10": [-8.9, -4.5, -1.8], "rev-vdW-DF2": [-8.1, -3.9, -1.2], "optB88-vdW": [-7.9, -3.7, -1.1], "HSE06-D3(BJ)": [-10.5, -5.7, -2.7], "spread": [2.6, 2.0, 1.6]}}, "log10_rate_per_site_per_second_if_it_were_the_only_reaction": {"r²SCAN+rVV10": [-15.9, -12.8, -10.8], "rev-vdW-DF2": [-17.0, -13.7, -11.5], "optB88-vdW": [-13.7, -11.1, -9.4], "HSE06-D3(BJ)": [-18.0, -14.5, -12.2], "spread": [4.3, 3.4, 2.8]}}]}}, "on_the_layer_with_one_molecule_missing": {"the_layer_alone": {"room_above_the_roomiest_site_Å": 3.7, "gap_eV": {"r²SCAN+rVV10": 3.48, "HSE06-D3(BJ)": 4.63}, "band_edges_from_the_vacuum_eV": {"r²SCAN+rVV10": {"highest_filled": -6.25, "lowest_empty": -2.77}, "HSE06-D3(BJ)": {"highest_filled": -6.91, "lowest_empty": -2.28}}, "dipole_e_Å": -0.6}, "binding": {"value": {"quantity": "adsorption energy of the whole precursor, which is negative where it binds", "eV": {"r²SCAN+rVV10": -1.12, "HSE06-D3(BJ)": -1.14, "optB88-vdW": -1.21, "rev-vdW-DF2": -0.88}, "agreement": "The slab's 4 methods with dispersion agree on the sign, and span 0.33 eV, or 29% of r²SCAN+rVV10's value."}, "held_by": "bonding of its Mo to the face's N and hydrogen bonding of its Cl to the face's H", "shortest_distances_Å": {"its Cl to the face's H": 2.38, "its Mo to the face's N": 2.35}, "height_of_its_Mo_above_the_undisturbed_layer's_highest_heavy_atom_Å": -1.7, "bader_charge_of_the_bound_molecule_e": -0.12}, "reactions": [{"sort": "exchange of its Cl with the face's N–H", "equation": "N–H* + MoCl₅ → N–MoCl₄* + HCl"}, {"sort": "an attack at the O that anchors the inhibitor, with a ligand going to the face's Si", "equation": "[C₂F₃O₂]* + MoCl₅ → Cl* + [C₂F₃O₂]MoCl₄", "outcome": "DFT converged a saddle, which in the learned potential leads from the whole precursor to the products. On the way in between the inhibitors, the potential found no hump that lay above both its own top of the reaction and a level 1.1 eV under the gas.", "values": [{"quantity": "energy of the saddle, from the layer and the gas apart", "eV": {"r²SCAN+rVV10": 1.42, "HSE06-D3(BJ)": 1.49, "optB88-vdW": 1.17, "rev-vdW-DF2": 1.42}, "agreement": "The slab's 4 methods with dispersion agree on the sign, and span 0.32 eV, or 23% of r²SCAN+rVV10's value."}, {"quantity": "barrier, from the bound precursor to the saddle", "eV": {"r²SCAN+rVV10": 2.53, "HSE06-D3(BJ)": 2.64, "optB88-vdW": 2.38, "rev-vdW-DF2": 2.3}, "agreement": "The slab's 4 methods with dispersion span 0.34 eV, or 13% of r²SCAN+rVV10's value."}, {"quantity": "reaction energy with all the products on the surface, from the layer and the gas apart", "eV": {"r²SCAN+rVV10": -0.29, "HSE06-D3(BJ)": -0.3, "optB88-vdW": -0.48, "rev-vdW-DF2": -0.24}, "agreement": "The slab's 4 methods with dispersion agree on the sign, and span 0.24 eV, or 83% of r²SCAN+rVV10's value."}, {"quantity": "reaction energy with its last product in the gas, from the layer and the gas apart", "eV": {"r²SCAN+rVV10": 0.25, "HSE06-D3(BJ)": 0.3, "optB88-vdW": 0.29, "rev-vdW-DF2": 0.19}, "agreement": "The slab's 4 methods with dispersion agree on the sign, and span 0.11 eV, or 44% of r²SCAN+rVV10's value."}], "notes": ["HSE06-D3(BJ)'s values are less sure, since the program warned of the molecule that leaves (dispersion reference change)."], "states": [{"state": "the reaction's top", "energy_eV": 1.42, "lengths_Å": {"Mo118–O111": 2.44, "Cl119–Si71": 2.43, "Mo118–Cl119": 2.36, "O111–Si71": 2.26}, "height_of_its_Mo_above_the_undisturbed_layer's_highest_heavy_atom_Å": -1.0, "bonded_neighbours_Å": {"Si71": "N70 1.74, N66 1.75, N58 1.83, O111 2.26, Cl119 2.43", "O111": "C112 1.31, Si71 2.26, Mo118 2.44", "Mo118": "Cl122 2.24, Cl120 2.26, Cl121 2.27, Cl123 2.29, Cl119 2.36, O111 2.44", "Cl119": "Mo118 2.36, Si71 2.43"}, "bader_charges_e": {"Si71": 3.05, "O111": -1.27, "Mo118": 2.1, "Cl119": -0.55}, "moments_muB": {"cell": 1.0, "Mo118": 0.85, "Cl123": 0.11}, "gap_eV": {"r²SCAN+rVV10": 0.28, "HSE06-D3(BJ)": 0.97}, "dipole_e_Å": -0.75}, {"state": "the products on the surface", "energy_eV": -0.29, "lengths_Å": {"Mo118–O111": 2.02, "Cl119–Si71": 2.06, "Mo118–Cl119": 4.66, "O111–Si71": 6.36}, "height_of_its_Mo_above_the_undisturbed_layer's_highest_heavy_atom_Å": -0.3, "bonded_neighbours_Å": {"Si71": "N66 1.74, N70 1.77, N58 1.79, Cl119 2.06", "O111": "C112 1.30, Mo118 2.02", "Mo118": "O111 2.02, Cl120 2.22, Cl121 2.22, Cl123 2.23, Cl122 2.29", "Cl119": "Si71 2.06"}, "bader_charges_e": {"Si71": 3.13, "O111": -1.17, "Mo118": 2.13, "Cl119": -0.78}, "moments_muB": {"cell": 1.0, "Mo118": 0.9}, "gap_eV": {"r²SCAN+rVV10": 0.14, "HSE06-D3(BJ)": 0.54}, "dipole_e_Å": -0.58}, {"state": "the surface without what leaves", "energy_eV": 0.25, "lengths_Å": {"Cl119–Si71": 2.06}, "bonded_neighbours_Å": {"Si71": "N66 1.74, N70 1.77, N58 1.79, Cl119 2.06", "Cl119": "Si71 2.06"}, "bader_charges_e": {"Si71": 3.13, "Cl119": -0.79}, "gap_eV": {"r²SCAN+rVV10": 3.42, "HSE06-D3(BJ)": 4.57}, "dipole_e_Å": -0.49}]}], "not_searched": ["The clean face's reaction MoCl₅ → MoCl₅*, with new covalent bonds wasn't searched here."], "rates": {"celsius": [250, 400, 550], "gas_pressure_Pa": 10, "log10_collisions_with_a_site_per_second": [4.1, 4.1, 4.0], "the_whole_molecule": {"vibrations": "estimated", "entropy_of_adsorption_J_per_mol_K_at_400_C_and_1_bar": -195, "desorption": {"log10_prefactor_per_second_at_400_C": 18.1, "arrhenius_activation_energy_eV_at_400_C": {"r²SCAN+rVV10": 1.11, "rev-vdW-DF2": 0.87, "optB88-vdW": 1.2, "HSE06-D3(BJ)": 1.13}, "log10_rate_constant_per_second": {"r²SCAN+rVV10": [7.4, 9.8, 11.3], "rev-vdW-DF2": [9.6, 11.5, 12.7], "optB88-vdW": [6.5, 9.1, 10.7], "HSE06-D3(BJ)": [7.1, 9.6, 11.1], "spread": [3.1, 2.4, 2.0]}}, "log10_share_of_sites_taken_if_it_did_not_react": {"r²SCAN+rVV10": [-3.2, -5.7, -7.2], "rev-vdW-DF2": [-5.5, -7.5, -8.7], "optB88-vdW": [-2.4, -5.0, -6.7], "HSE06-D3(BJ)": [-3.0, -5.5, -7.1], "spread": [3.1, 2.5, 2.0]}}, "reactions": [{"equation": "N–H* + MoCl₅ → N–MoCl₄* + HCl"}, {"equation": "[C₂F₃O₂]* + MoCl₅ → Cl* + [C₂F₃O₂]MoCl₄, where the inhibitor's group is in square brackets", "vibrations": "estimated", "over_its_transition_state_from_the_bound_molecule": {"log10_prefactor_per_second_at_400_C": 13.2, "log10_rate_constant_per_second": {"r²SCAN+rVV10": [-11.8, -6.2, -2.7], "rev-vdW-DF2": [-9.5, -4.4, -1.2], "optB88-vdW": [-10.3, -5.0, -1.7], "HSE06-D3(BJ)": [-12.7, -7.0, -3.3], "spread": [3.2, 2.6, 2.1]}}, "log10_rate_per_site_per_second_if_it_were_the_only_reaction": {"r²SCAN+rVV10": [-15.0, -11.9, -9.9], "rev-vdW-DF2": [-15.0, -11.9, -9.9], "optB88-vdW": [-12.6, -10.1, -8.4], "HSE06-D3(BJ)": [-15.7, -12.5, -10.3], "spread": [3.1, 2.4, 1.9]}}]}}, "run_times": ["annealing of the layer with the learned potential PET-MAD and D3(BJ), 2 runs (117 to 121 atoms): 487 to 750 s each on 16 vCPUs (AMD EPYC).", "search for the precursor's poses on the layer with the learned potential PET-MAD and D3(BJ), 2 runs (123 to 127 atoms): 466 to 663 s each on 16 vCPUs (AMD EPYC).", "search for the precursor's reaction in the layer with the learned potential PET-MAD and D3(BJ), 4 runs (123 to 127 atoms): 1,903 to 2,541 s each on 16 vCPUs (AMD EPYC, Intel Xeon).", "r²SCAN+rVV10 relaxation of a molecule in the DFT code, with the learned potential PET-MAD choosing the steps, 2 runs (2 to 6 atoms): 24 to 93 s each on 8 vCPUs (AMD EPYC).", "r²SCAN+rVV10 single point of a molecule in the DFT code, with a search for lower electronic states, 2 runs (2 to 6 atoms): 28 to 97 s each on 8 vCPUs (AMD EPYC).", "r²SCAN+rVV10 relaxation, with the learned potential PET-MAD choosing the steps, 19 runs (111 to 127 atoms): 19 to 1,291 s each on 16 vCPUs (AMD EPYC, Intel Xeon).", "anneals by molecular dynamics, and relaxations with a learned potential, and not DFT, 6 runs (123 to 127 atoms): 59 to 215 s each on one shared H100.", "r²SCAN+rVV10 single point, with a search for lower electronic states, 16 runs (111 to 127 atoms): 43 to 520 s each on 16 vCPUs (AMD EPYC, Intel Xeon).", "r²SCAN+rVV10 search for a saddle in the DFT code, with the learned potential PET-MAD choosing the steps, 5 runs (123 to 127 atoms): 173 to 3,374 s each on 16 vCPUs (AMD EPYC, Intel Xeon).", "search for a free molecule's chelates with the learned potential PET-MAD and D3(BJ), 4 runs (12 atoms): 36 to 55 s each on 8 vCPUs (AMD EPYC, Intel Xeon).", "r²SCAN+rVV10 relaxation of a molecule in the DFT code, with the learned potential PET-MAD choosing the steps, 4 runs (12 atoms): 142 to 603 s each on 16 vCPUs (Intel Xeon).", "r²SCAN+rVV10 single point of a molecule in the DFT code, with a search for lower electronic states, 4 runs (12 atoms): 38 to 48 s each on 16 vCPUs (AMD EPYC).", "rev-vdW-DF2 single point, with a search for lower electronic states, 2 runs (117 to 121 atoms): 34 to 425 s each on 16 vCPUs (AMD EPYC, Intel Xeon).", "optB88-vdW single point, with a search for lower electronic states, 2 runs (117 to 121 atoms): 59 to 445 s each on 16 vCPUs (AMD EPYC, Intel Xeon).", "HSE06-D3(BJ) single point, with a search for lower electronic states, 2 runs (117 to 121 atoms): 164 to 515 s each on 16 vCPUs (Intel Xeon).", "rev-vdW-DF2 single point of a molecule in the DFT code, with a search for lower electronic states, 2 runs (2 to 6 atoms): 21 to 44 s each on 8 vCPUs (AMD EPYC, Intel Xeon).", "optB88-vdW single point of a molecule in the DFT code, with a search for lower electronic states, 2 runs (2 to 6 atoms): 24 to 38 s each on 8 vCPUs (AMD EPYC).", "HSE06-D3(BJ) single point of a molecule in the DFT code, with a search for lower electronic states (6 atoms): 21 s on one H100.", "HSE06-D3(BJ) single point of a molecule in the DFT code, with a search for lower electronic states (2 atoms): 23 s on 8 vCPUs (AMD EPYC).", "rev-vdW-DF2 single point of a molecule in the DFT code, with a search for lower electronic states, 2 runs (12 atoms): 57 to 233 s each on 16 vCPUs (AMD EPYC, Intel Xeon).", "optB88-vdW single point of a molecule in the DFT code, with a search for lower electronic states, 2 runs (12 atoms): 44 to 98 s each on 16 vCPUs (AMD EPYC, Intel Xeon).", "HSE06-D3(BJ) single point of a molecule in the DFT code, with a search for lower electronic states, 2 runs (12 atoms): 95 to 100 s each on 16 vCPUs (AMD EPYC, Intel Xeon).", "rev-vdW-DF2 single points on 7 structures in the DFT code, with a search for lower electronic states, 2 runs (123 to 127 atoms): 514 to 1,390 s each on 16 vCPUs (AMD EPYC, Intel Xeon).", "optB88-vdW single points on 7 structures in the DFT code, with a search for lower electronic states, 2 runs (123 to 127 atoms): 1,415 to 1,708 s each on 16 vCPUs (Intel Xeon).", "HSE06-D3(BJ) single points on 7 structures in the DFT code, with a search for lower electronic states, 2 runs (123 to 127 atoms): 4,141 to 6,120 s each on 16 vCPUs (Intel Xeon).", "r²SCAN+rVV10 force constants by finite differences in the DFT code, 2 runs (117 to 123 atoms): 274 to 2,344 s each on 16 vCPUs (Intel Xeon).", "r²SCAN+rVV10 force constants by finite differences in the DFT code (6 atoms): 940 s on 8 vCPUs (Intel Xeon)."]}